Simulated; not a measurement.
{"formula": "ScCrV2O6", "space_group": "P1", "property": "infrared spectrum", "method": {"name": "r²SCAN+U (U = 1 eV on Cr and 1 eV on V), from the harmonic vibrations at Γ and the Born charges, with those charges from Berry phases, and with the electronic permittivity in HSE06", "program": "dft", "known_error": "In our tests of r²SCAN on 200 measured infrared and Raman lines of 41 crystals, half of the frequencies were within 1.6% and nine in ten within 7%, soft ones worst, but no intensity was compared with a measurement; none of those tests was on a magnet."}, "notes": ["In our tests HSE06's electronic permittivity was 5% below the measured one in MnO, and 7 to 25% below PBEsol+U's in four oxides.", "By symmetry, the optical modes are 27A, seen in both Raman and infrared spectra.", "Only a few kinds of bond are examined in naming a mode's motion, so it may also stretch others.", "The lines are at their harmonic, transverse frequencies. Stability away from Γ wasn't calculated. Intensities are areas, averaged over directions and for a mole of the formula as it's written. A relative one has the largest as 100. Only the main shares of the kinetic energy are given.", "The remaining notes are on the crystal's structure and ground state.", "In our tests on oxides, the gap in r²SCAN with a U missed measured ones by 0.5 eV on average, and was about as often too wide as too narrow.", "r²SCAN+U can choose the wrong magnetic order, or give one to a crystal that really has none.", "With a U, an order of the d orbitals can distort a crystal far more than it really does."], "caution": "Some of these results are doubtful; see the notes after them.", "values": {"infrared_active_lines": 27, "strongest_line_cm-1": 479, "its_intensity_km_per_mol": 1645, "total_intensity_km_per_mol": 10323, "highest_polar_longitudinal_frequency_cm-1": 756, "lines": [{"frequency_cm-1": 218, "symmetry": "A", "relative_intensity": 5, "raman_active": true, "kinetic_energy": "V 43%, Sc 36%, Cr 16%"}, {"frequency_cm-1": 253, "symmetry": "A", "relative_intensity": 4, "raman_active": true, "kinetic_energy": "Sc 49%, V 29%"}, {"frequency_cm-1": 262, "symmetry": "A", "relative_intensity": 6, "raman_active": true, "kinetic_energy": "Sc 46%, V 36%"}, {"frequency_cm-1": 270, "symmetry": "A", "relative_intensity": 17, "raman_active": true, "kinetic_energy": "V 44%, Cr 28%, O 23%"}, {"frequency_cm-1": 280, "symmetry": "A", "relative_intensity": 7, "raman_active": true, "kinetic_energy": "V 47%, Sc 24%, Cr 21%"}, {"frequency_cm-1": 293, "symmetry": "A", "relative_intensity": 4, "raman_active": true, "kinetic_energy": "V 59%, Cr 20%"}, {"frequency_cm-1": 300, "symmetry": "A", "relative_intensity": 0, "raman_active": true, "kinetic_energy": "O 70%, V 21%"}, {"frequency_cm-1": 311, "symmetry": "A", "relative_intensity": 9, "raman_active": true, "kinetic_energy": "O 77%, V 15%"}, {"frequency_cm-1": 342, "symmetry": "A", "relative_intensity": 53, "raman_active": true, "kinetic_energy": "O 63%, V 26%"}, {"frequency_cm-1": 354, "symmetry": "A", "relative_intensity": 46, "raman_active": true, "kinetic_energy": "O 58%, Cr 21%"}, {"frequency_cm-1": 360, "symmetry": "A", "relative_intensity": 6, "raman_active": true, "kinetic_energy": "V 44%, O 26%, Cr 17%"}, {"frequency_cm-1": 378, "symmetry": "A", "relative_intensity": 6, "raman_active": true, "kinetic_energy": "O 55%, V 27%"}, {"frequency_cm-1": 388, "symmetry": "A", "relative_intensity": 20, "raman_active": true, "kinetic_energy": "O 67%, Cr 18%"}, {"frequency_cm-1": 400, "symmetry": "A", "relative_intensity": 2, "raman_active": true, "kinetic_energy": "O 87%"}, {"frequency_cm-1": 413, "symmetry": "A", "relative_intensity": 8, "raman_active": true, "kinetic_energy": "O 37%, V 28%, Cr 23%"}, {"frequency_cm-1": 441, "symmetry": "A", "relative_intensity": 30, "raman_active": true, "kinetic_energy": "O 81%", "motion": "stretches V–O"}, {"frequency_cm-1": 453, "symmetry": "A", "relative_intensity": 81, "raman_active": true, "kinetic_energy": "O 82%", "motion": "stretches Cr–O and V–O"}, {"frequency_cm-1": 469, "symmetry": "A", "relative_intensity": 62, "raman_active": true, "kinetic_energy": "O 90%", "motion": "stretches Cr–O and V–O"}, {"frequency_cm-1": 479, "symmetry": "A", "relative_intensity": 100, "raman_active": true, "kinetic_energy": "O 84%", "motion": "stretches V–O and Cr–O"}, {"frequency_cm-1": 487, "symmetry": "A", "relative_intensity": 93, "raman_active": true, "kinetic_energy": "O 86%", "motion": "stretches V–O and Cr–O"}, {"frequency_cm-1": 503, "symmetry": "A", "relative_intensity": 27, "raman_active": true, "kinetic_energy": "O 94%", "motion": "stretches V–O"}, {"frequency_cm-1": 535, "symmetry": "A", "relative_intensity": 1, "raman_active": true, "kinetic_energy": "O 97%", "motion": "stretches V–O and Cr–O"}, {"frequency_cm-1": 558, "symmetry": "A", "relative_intensity": 34, "raman_active": true, "kinetic_energy": "O 94%", "motion": "stretches V–O"}, {"frequency_cm-1": 567, "symmetry": "A", "relative_intensity": 7, "raman_active": true, "kinetic_energy": "O 94%", "motion": "stretches V–O"}, {"frequency_cm-1": 573, "symmetry": "A", "relative_intensity": 1, "raman_active": true, "kinetic_energy": "O 96%", "motion": "stretches V–O"}, {"frequency_cm-1": 614, "symmetry": "A", "relative_intensity": 2, "raman_active": true, "kinetic_energy": "O 100%", "motion": "stretches V–O and Cr–O"}, {"frequency_cm-1": 661, "symmetry": "A", "relative_intensity": 0, "raman_active": true, "kinetic_energy": "O 100%", "motion": "stretches V–O"}]}, "structure": {"cell": {"a": 5.076, "b": 5.089, "c": 5.47, "alpha": 90.7, "beta": 117.23, "gamma": 119.34}, "sites": [["Sc", "1a", 0, 0, 0], ["Cr", "1a", 0.9767, 0.4901, 0.4682], ["V", "1a", 0.5745, 0.2934, 0.8683], ["V", "1a", 0.5851, 0.7991, 0.3888], ["O", "1a", 0.0801, 0.891, 0.6669], ["O", "1a", 0.0946, 0.6878, 0.1859], ["O", "1a", 0.4634, 0.575, 0.6787], ["O", "1a", 0.4947, 0.4118, 0.1834], ["O", "1a", 0.7668, 0.0966, 0.1741], ["O", "1a", 0.7726, 0.1966, 0.6693]], "relaxed_in": "r²SCAN+U (U = 1 eV on Cr and 1 eV on V)", "starting_structure": "a calculated one from the Alexandria database"}, "ground_state": {"method": "r²SCAN+U", "program": "dft", "energy_above_hull_meV_per_atom": 34, "magnetic_order": "antiferromagnetic"}, "notes_on_the_results": {"notes": ["The second strongest line, at 487 cm⁻¹, is 93% as strong as the strongest, so a small error could make them change places.", "The Born charges, as means over directions and each element's atoms, are 4.21 for Sc, 3.27 for Cr, 3.55 for V and −2.43 for O. A line's dipole needn't follow from the mean Born charges, since their principal values run from 2.55 to 4.33 for V and from −3.43 to −1.42 for O.", "The remaining notes are on the crystal's structure and ground state.", "The crystal's relaxation began in space group R3 with 10 atoms in the primitive cell, and didn't keep that symmetry.", "Against the structure on which the magnetic orders were first compared, the lowest one's relaxation strains the crystal by up to 1.2% and shifts atoms by up to 0.06 Å."]}, "run_times": {"this_property": ["r²SCAN+U finite-difference Γ-point phonons with their ground state (20 atoms, 108 k-points, spin-polarised): 31 min on 16 vCPUs (AMD EPYC).", "r²SCAN+U single point with Berry-phase polarisation, 61 runs (20 atoms, 280 k-points, spin-polarised): 39 s to 4.5 min each on 16 vCPUs, summing to 1.7 h.", "HSE06 single point (20 atoms, 48 k-points, spin-polarised): 46 min on 16 vCPUs (Intel Xeon).", "HSE06 DFPT permittivity and Born charges with their ground state (20 atoms, 48 k-points, further k-points of its own for the field's response, spin-polarised): 14 min on 32 vCPUs (AMD EPYC).", "Together these used 56 vCPU-hours."]}}